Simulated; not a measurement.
{"formula": "BaNi8P4", "space_group": "I4/m", "property": "orbital make-up of the electronic states", "method": {"name": "r²SCAN, with Löwdin's projections of the states", "program": "our DFT code", "known_error": "In our tests on 61 crystals, our DFT code and VASP agreed within 0.05 eV on a centre and 1 point on a share nine times in ten, but another choice of orbitals often changes a share by 10 to 60% of itself, and typically moves a centre by 0.1 eV, or by 0.3 for an early metal's d and 0.7 for a metal's p."}, "notes": ["Our DFT code projects the states on free atoms' orbitals, made orthogonal by Löwdin's method, and our own script averages over energy, so counts and shares are approximate.", "A shell's centre is the mean energy of the middle 80% of its filled states, over all its element's atoms, and its marks are the means around their 10% and 90% points. Its count includes its share of the bonds, so a formally empty shell has one too.", "Energies are from the Fermi level, and states are counted down to −12 eV, or −17 for Ba 5p and P 3p. A shell may have gaps between its marks, so its centre is a mean and needn't be a level. Weight in a distant band can pull a mark far out, and the centre too.", "Densities of states are of both spins, and are converged to about 5%, except beside narrow peaks and in dips. Those at the Fermi level are averaged over about 0.1 eV, so beside a steep edge they take in its tail.", "The rest of the states lies in shells that aren't named, such as most elements' outer s, or in no orbital, as between the atoms. Most metals' empty p shells aren't projected on, so their neighbours' counts and shares take in part of that weight.", "The empty d shell of Ba is projected on for the shares, and not for the counts.", "The d shell of Ba is wide enough to take in part of the neighbours' states, so its weight at the Fermi level can be too high.", "These states are calculated without spin–orbit coupling, which would split Ba 5p."], "values": {"filled_shells": {"Ba 5p": {"electrons_per_atom": 6.0, "centre_eV": -13.6, "lower_mark_eV": -14.4, "upper_mark_eV": -12.0}, "Ni 3d": {"electrons_per_atom": 8.9, "centre_eV": -2.37, "lower_mark_eV": -4.5, "upper_mark_eV": -1.0}, "P 3p": {"electrons_per_atom": 4.0, "centre_eV": -5.09, "lower_mark_eV": -7.1, "upper_mark_eV": -1.7}}, "states_at_the_fermi_level_per_eV_per_atom": 0.57, "mean_states_per_eV_per_atom_in_ranges_from_the_fermi_level": {"−1.5 to 0 eV": 0.93, "−0.3 to 0 eV": 0.5, "0 to 0.3 eV": 0.54, "0 to 1.5 eV": 0.46}, "shares_at_the_fermi_level_percent": {"Ni 3d": 66, "P 3p": 21, "Ba 5d": 4, "the rest": 8}, "states_at_the_fermi_level_per_eV_per_atom_of_its_element": {"Ba 5d": 0.32, "Ni 3d": 0.61, "P 3p": 0.39}}, "structure": {"cell": {"a": 9.838, "c": 3.619}, "sites": [["Ba", "2a", 0, 0, 0], ["Ni", "8h", 0.0126, 0.3672, 0], ["Ni", "8h", 0.2357, 0.6562, 0], ["P", "8h", 0.2277, 0.4212, 0]], "relaxed_in": "r²SCAN", "starting_structure": "a calculated one from the Open Quantum Materials Database"}, "ground_state": {"method": "r²SCAN", "program": "our DFT code", "energy_above_hull_meV_per_atom": 5, "magnetic_order": "none"}, "notes_on_the_results": {"notes": ["Within 1.5 eV of the Fermi level the density of states, per eV and atom and averaged over about 0.1 eV, is highest (2.32) at −1.45 eV. Within 1.5 eV of the Fermi level it is lowest (0.23) at the upper end of that range."]}, "run_times": {"this_property": ["Our DFT code, r²SCAN single point with density of states, 2 runs (13 atoms, 11×11×11 k-mesh, 19×19×19 k-mesh for the density of states): 89 s to 1.8 min each on 16 vCPUs (AMD EPYC).", "Of these, the runs added for the analysis of the shells (methods run: r²SCAN) used 29 vCPU-minutes.", "Of these, the runs added for the analysis of the Fermi level (methods run: r²SCAN) used 24 vCPU-minutes.", "A calculation may also rest on runs that weren't added for it."]}}